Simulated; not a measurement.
{"formula": "Pt3CrO8", "space_group": "P6_3mc", "property": "Raman spectrum", "method": {"name": "harmonic modes at Γ, from force constants by displacements in r²SCAN", "program": "The DFT code, with our own scripts for the modes and their symmetries", "known_error": "In our tests on 8 metals, half of 23 measured Raman lines were met within 2.1%, but three were 13 to 15% off."}, "notes": ["Only a few kinds of bond are examined in naming a mode's motion, so it may also stretch others.", "The lines' areas aren't calculated.", "Scattering by magnons is left out.", "The k-points can move a metal's low modes far: in our tests a denser mesh raised one by half in one metal, and made a large imaginary one real in another.", "The values leave out spin–orbit coupling.", "The remaining notes are on the crystal's structure and ground state.", "Without a U, r²SCAN can turn an insulating oxide or halide with moments into a metal.", "r²SCAN can give a metal moments that are too large, or that the real one lacks, and can choose the wrong order."], "caution": "Some of these results are doubtful; see the notes after them.", "values": {"lines_allowed_by_symmetry": 31, "strongest_line_cm-1": null, "strongest_line_percent_of_area": null, "strongest_line_efficiency_1e-9_per_cm_per_sr": null, "total_efficiency_1e-9_per_cm_per_sr": null, "lines": [{"frequency_cm-1": 78, "symmetry": "E2", "kinetic_energy_and_motion": "Pt 85%"}, {"frequency_cm-1": 155, "symmetry": "E1", "kinetic_energy_and_motion": "Pt 89%"}, {"frequency_cm-1": 160, "symmetry": "E2", "kinetic_energy_and_motion": "Pt 84%"}, {"frequency_cm-1": 198, "symmetry": "E2", "kinetic_energy_and_motion": "O 40%, Cr 32%, Pt 28%"}, {"frequency_cm-1": 226, "symmetry": "E1", "kinetic_energy_and_motion": "Pt 59%, O 31%"}, {"frequency_cm-1": 244, "symmetry": "E1", "kinetic_energy_and_motion": "O 75%, Pt 20%"}, {"frequency_cm-1": 250, "symmetry": "E2", "kinetic_energy_and_motion": "Pt 68%, O 31%"}, {"frequency_cm-1": 254, "symmetry": "A1", "kinetic_energy_and_motion": "Pt 51%, Cr 39%"}, {"frequency_cm-1": 287, "symmetry": "E1", "kinetic_energy_and_motion": "Cr 62%, Pt 32%"}, {"frequency_cm-1": 297, "symmetry": "E2", "kinetic_energy_and_motion": "O 47%, Cr 43%"}, {"frequency_cm-1": 338, "symmetry": "A1", "kinetic_energy_and_motion": "Cr 46%, O 27%, Pt 27%"}, {"frequency_cm-1": 363, "symmetry": "A1", "kinetic_energy_and_motion": "O 68%, Pt 28%"}, {"frequency_cm-1": 431, "symmetry": "E2", "kinetic_energy_and_motion": "O 83%; stretches Cr–O"}, {"frequency_cm-1": 455, "symmetry": "E1", "kinetic_energy_and_motion": "O 92%; stretches Cr–O"}, {"frequency_cm-1": 472, "symmetry": "A1", "kinetic_energy_and_motion": "O 97%"}, {"frequency_cm-1": 491, "symmetry": "A1", "kinetic_energy_and_motion": "O 95%; stretches Cr–O"}, {"frequency_cm-1": 525, "symmetry": "A1", "kinetic_energy_and_motion": "O 94%; stretches Pt–O and Cr–O"}, {"frequency_cm-1": 529, "symmetry": "E2", "kinetic_energy_and_motion": "O 99%; stretches Pt–O"}, {"frequency_cm-1": 539, "symmetry": "E1", "kinetic_energy_and_motion": "O 90%; stretches Pt–O"}, {"frequency_cm-1": 546, "symmetry": "E1", "kinetic_energy_and_motion": "O 99%; stretches Pt–O"}, {"frequency_cm-1": 563, "symmetry": "E2", "kinetic_energy_and_motion": "O 98%; stretches Pt–O"}, {"frequency_cm-1": 567, "symmetry": "E1", "kinetic_energy_and_motion": "O 96%; stretches Pt–O"}, {"frequency_cm-1": 573, "symmetry": "E2", "kinetic_energy_and_motion": "O 97%; stretches Pt–O"}, {"frequency_cm-1": 578, "symmetry": "E2", "kinetic_energy_and_motion": "O 92%; stretches Pt–O"}, {"frequency_cm-1": 581, "symmetry": "E1", "kinetic_energy_and_motion": "O 89%; stretches Pt–O"}, {"frequency_cm-1": 590, "symmetry": "E2", "kinetic_energy_and_motion": "O 95%; stretches Pt–O"}, {"frequency_cm-1": 596, "symmetry": "A1", "kinetic_energy_and_motion": "O 97%; stretches Pt–O"}, {"frequency_cm-1": 596, "symmetry": "E1", "kinetic_energy_and_motion": "O 99%; stretches Pt–O"}, {"frequency_cm-1": 611, "symmetry": "E2", "kinetic_energy_and_motion": "O 96%; stretches Pt–O"}, {"frequency_cm-1": 618, "symmetry": "E1", "kinetic_energy_and_motion": "O 96%; stretches Pt–O"}, {"frequency_cm-1": 623, "symmetry": "A1", "kinetic_energy_and_motion": "O 94%; stretches Pt–O"}], "optical_modes_by_where_symmetry_allows_them": {"Raman": "12E2", "Raman and infrared": "8A1 + 11E1", "neither Raman nor infrared": "3A2 + 9B1 + 3B2"}}, "structure": {"cell": {"a": 6.091, "c": 8.601}, "sites": [["Pt", "6c", 0.1678, 0.8322, 0], ["Cr", "2b", "1/3", "2/3", 0.2881], ["O", "2a", 0, 0, 0.1124], ["O", "2b", "1/3", "2/3", 0.8863], ["O", "6c", 0.1683, 0.8317, 0.3861], ["O", "6c", 0.4754, 0.5246, 0.1339]], "relaxed_in": "r²SCAN", "starting_structure": "a calculated one from the Alexandria database"}, "ground_state": {"method": "r²SCAN", "program": "dft", "energy_above_hull_meV_per_atom": 106, "magnetic_order": "ferromagnetic", "kind_of_order_is_decided_in_this_method": false}, "notes_on_the_results": {"notes": ["In r²SCAN the crystal has no gap, so any laser would be in resonance.", "A separate calculation of its harmonic spectrum, by frozen waves, found no imaginary mode at its own wavevectors.", "The remaining notes are on the crystal's structure and ground state.", "The magnetic order is undecided, since the lowest states are too close to rank with confidence.", "The Cr ions lie on a symmetry axis and, by a rough count from the net moment, may have their d level partly filled, and no run started from a Jahn–Teller distortion that alternates from ion to ion. So r²SCAN could have missed a gap that needs such a distortion, or an order of the orbitals or charges."]}, "run_times": {"this_property": ["r²SCAN finite-difference Γ-point phonons with their ground state (24 atoms, 384 k-points, spin-polarised): 40 min on 16 vCPUs (Intel Xeon)."]}}